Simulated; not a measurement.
{"formula": "K3TlPu2S6", "space_group": "C2/m", "property": "magnetic ground state among collinear orders", "method": {"name": "r²SCAN+rVV10", "program": "dft", "known_error": "On compounds of Ce, Yb and the actinides in our tests, it told rightly whether a magnet has a net moment or is an antiferromagnet in 29 of 41, and gave moments to 30 of 43 that have no magnetic order."}, "notes": ["The moments are spins alone, and a site's is that within a sphere whose radius is about 0.4 of its atom's shortest bond.", "A label such as S1 counts that element's sites, in the structure's order.", "The values with spin–orbit coupling rest on a further run, with no atom moved and the spins started along c. All the others leave it out. A small change in an actinide's spin doesn't show that the coupling matters little.", "A partly filled 5f shell has several states in r²SCAN, and a calculation can end in one that is up to 0.1 eV per atom above the lowest, with another gap and another ranking of the magnetic orders.", "The moments on plutonium are the spins alone, without the orbital moment, which opposes the spin and is usually as large or larger. The real moments on plutonium, and their order, may be quite different, or they may vanish. With five 5f electrons plutonium's real moment is about 1 μB at most, and with six it is zero, so a larger spin here doesn't mean a larger real moment.", "r²SCAN puts the filled 5f levels of plutonium too high and the empty ones too low, so the real gap may be much wider than r²SCAN's."], "caution": "Some of these results are doubtful; see the notes after them.", "structure": {"cell": {"a": 7.243, "b": 12.593, "c": 7.558, "beta": 108.97}, "sites": [["K", "2a", 0, 0, 0], ["K", "4g", 0, 0.3493, 0], ["Tl", "2d", 0, 0.5, 0.5], ["Pu", "4h", 0, 0.1685, 0.5], ["S", "4i", 0.1943, 0, 0.7026], ["S", "8j", 0.2409, 0.1881, 0.2902]], "relaxed_in": "r²SCAN+rVV10", "starting_structure": "a calculated one from the Alexandria database"}, "values": {"magnetic_order": "ferromagnetic", "kind_of_order_is_decided_in_this_method": false, "net_moment_μB_per_formula_unit": 8.0, "magnetisation_T": 0.29, "site_moments_μB": {"Pu": 4.08, "S1": -0.09, "S2": -0.11}, "with_spin_orbit": {"sizes_of_spin_moments_μB": {"Pu": 3.87}, "net_spin_moment_μB_per_formula_unit": 7.73}, "without_it_on_the_same_k_points": {"sizes_of_spin_moments_μB": {"Pu": 4.08}, "net_spin_moment_μB_per_formula_unit": 8.0}, "list_of_orders": [{"order": "parallel spins", "energy_meV_per_magnetic_atom": 0}, {"order": "spins opposed in none of the Pu–Pu pairs at 4.16 Å, none at 4.24 Å and all at 7.53 Å", "energy_meV_per_magnetic_atom": 0.1}, {"order": "spins opposed in none of the Pu–Pu pairs at 4.16 Å, all at 4.24 Å and none at 7.53 Å", "energy_meV_per_magnetic_atom": 11.5}, {"order": "spins opposed in none of the Pu–Pu pairs at 4.16 Å, all at 4.24 Å and all at 7.53 Å", "energy_meV_per_magnetic_atom": 11.6}, {"order": "spins opposed in all of the Pu–Pu pairs at 4.16 Å, none at 4.24 Å and none at 7.53 Å", "energy_meV_per_magnetic_atom": 40}]}, "ground_state": {"method": "r²SCAN+rVV10", "program": "dft", "energy_above_hull_meV_per_atom": 14}, "notes_on_the_results": {"notes": ["By their coarse meshes of k-points, the list's energies can be several meV off.", "The magnetic order is undecided, since the lowest states are too close to rank with confidence. One of them has opposed spins and no net moment, and the values are for another.", "This is the lowest state found from 11 collinear starts. The list's distances and energies, per Pu, are from rougher runs with fewer k-points, on the structure relaxed from parallel spins. With the full k-points, and relaxed only where that promised a gain, the best other state lies 0.1 meV per Pu higher. The list leaves out further states, from +15.2 up."]}}